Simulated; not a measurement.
{"formula": "Mg2P2Se6", "space_group": "R-3", "property": "refractive index and optical absorption", "method": {"name": "r²SCAN+rVV10 by independent particles, moved to HSE06's gap, without excitons, local fields, phonons or spin–orbit coupling", "program": "dft", "known_error": "In our tests on 54 crystals with direct gaps over 1.2 eV, it missed the refractive index measured below the gap by 3% on average, while Abbe numbers were about a quarter too high, and absorption near the edge was often only half the measured."}, "notes": ["Local fields would lower the index and the absorption most for light polarised perpendicular to its layers. In our tests on four layered semiconductors, that index less the one within the layers was 0.2 to 0.6 too high, so a large birefringence may be half the real one, and a small one many times too small or of the wrong sign.", "The onsets share the error of HSE06's gap. In our tests on 150 semiconductors to which it gave 1 to 4 eV, HSE06 missed the measured gap by 0.3 eV on average, and was up to about 1 eV too narrow in ionic ones.", "Coordinates of k are in the reciprocal axes of the conventional cell.", "The remaining notes are on the crystal's structure and ground state.", "The gap in r²SCAN+rVV10 is typically 20 to 30% too narrow, by our tests."], "values": {"refractive_index_at_long_wavelengths": 2.52, "electronic_permittivity": 6.36, "refractive_index_at_589_nm": 2.68, "refractive_index_at_589_nm_by_polarisation": {"across c": 2.81, "along c": 2.4}, "birefringence_at_long_wavelengths": 0.343, "birefringence_at_589_nm": 0.414, "abbe_number": 12, "onset_of_direct_absorption_at_1_per_μm_eV": 3.43, "onset_above_band_gap_eV": 0.42, "onset_of_direct_absorption_at_10_per_μm_eV": 3.7, "direct_absorption_at_589_nm_per_μm": 0, "efficiency_of_an_ideal_solar_cell_0.5_μm_thick_by_direct_absorption_percent": 2.0}, "structure": {"cell": {"a": 6.394, "c": 20.234}, "sites": [["Mg", "6c", 0, 0, 0.1677], ["P", "6c", 0, 0, 0.4451], ["Se", "18f", 0.0016, 0.3384, 0.2514]], "relaxed_in": "r²SCAN+rVV10", "starting_structure": "a measured one from the Crystallography Open Database"}, "ground_state": {"method": "r²SCAN+rVV10", "program": "dft", "energy_above_hull_meV_per_atom": 0, "magnetic_order": "none"}, "notes_on_the_results": {"notes": ["Every transition is moved up by 0.57 eV, which makes the least direct gap 3.01 eV, as in HSE06. That is also its band gap.", "The transition across r²SCAN+rVV10's least direct gap, at a point near k = (0.66, −0.33, 0.53), is forbidden or nearly so: its Kane energy 2|p|²/m is under 0.01 eV. The first transition at that point whose mean Kane energy is 1 eV or more lies 1.07 eV higher.", "Direct absorption that is under 1 per μm, but can still matter in a thick piece, begins at the least direct gap of 3.01 eV.", "Some polarisation reaches 1 per μm at 3.36 eV, and at 3.54 eV all of them do, a spread of 0.18 eV. By axis, it is first reached at 3.36 eV across c and 3.54 eV along c.", "Up to 10 eV, the mean ε₂, smoothed, has peaks of 7.2 at 4.1 eV, 12 at 5.1 eV, 7.9 at 6.1 eV and 9.6 at 7.4 eV.", "Sunlight (AM1.5G) offers 1.8 mA/cm² above the band gap of 3.01 eV, of which a film 500 nm thick on a mirror, with no reflection at its front, absorbs 0.8. With only the radiative loss of a perfect absorber with that gap, a film's efficiency would be 2.0%."]}, "run_times": {"this_property": ["HSE06 single point with band energies (10 atoms, 50 k-points, bands at 4 k-points): 68 s on 16 vCPUs (AMD EPYC).", "r²SCAN+rVV10 single point with independent-particle optics, 2 runs (10 atoms, 81 k-points): 17 s (1 k-point for the optics, 18 empty bands) and 3.2 min (45 empty bands) on 4 vCPUs (AMD EPYC).", "Together these used 32 vCPU-minutes."]}}